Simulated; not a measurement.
{"formula": "VNi7Sb2As2", "space_group": "I4/mmm", "property": "magnetic ordering temperature, exchange couplings and magnons", "method": {"name": "r²SCAN linear response, with a classical Monte Carlo", "program": "The DFT code and UppASD 6.0.2"}, "notes": ["The spins are turned slightly, with all the electrons free to relax, and the energy is mapped on E = −Σ J e·e over pairs of unit vectors, so a positive J favours parallel spins.", "The model leaves out anisotropy, which can hold a collinear order against a small gain.", "The Curie–Weiss temperature is much rougher than an ordering temperature, and can have the wrong sign where couplings compete.", "A coupling's neighbours are the number of such pairs that an atom of its first site has, on average.", "The values leave out spin–orbit coupling.", "The remaining notes are on the crystal's structure and ground state.", "r²SCAN can give a metal moments that are too large, or that the real one lacks, and can choose the wrong order."], "caution": "Some of these results are doubtful; see the notes after them.", "values": {"curie_temperature_K": null, "mean_field_temperature_K": null, "curie_weiss_temperature_K": 126, "model_keeps_the_order": false, "magnon_bandwidth_meV": null, "mean_spins_with_what_they_induce_μB": {"V": 0.77}, "chief_couplings": [{"pair": "V–V", "distance_Å": 3.59, "neighbours": 4, "J_meV": -0.56}, {"pair": "V–V", "distance_Å": 5.07, "neighbours": 4, "J_meV": 6.57}, {"pair": "V–V", "distance_Å": 7.17, "neighbours": 4, "J_meV": 0.54}, {"pair": "V–V", "distance_Å": 8.02, "neighbours": 8, "J_meV": 0.65}, {"pair": "V–V", "distance_Å": 14.31, "neighbours": 8, "J_meV": -0.03}]}, "structure": {"cell": {"a": 3.586, "c": 28.17}, "sites": [["V", "2a", 0, 0, 0], ["Ni", "2b", 0, 0, 0.5], ["Ni", "4e", 0, 0, 0.3044], ["Ni", "8g", 0, 0.5, 0.0611], ["Sb", "4e", 0, 0, 0.2122], ["As", "4e", 0, 0, 0.3861]], "relaxed_in": "r²SCAN", "starting_structure": "a calculated one from the Alexandria database"}, "ground_state": {"method": "r²SCAN", "program": "dft", "energy_above_hull_meV_per_atom": 90, "magnetic_order": "ferromagnetic", "kind_of_order_is_decided_in_this_method": false}, "notes_on_the_results": {"notes": ["In this calculation it is a metal.", "All of one atom's couplings add up to: V +32.6 meV. The model fades them out between 12 and 24 Å, and each sum is of the faded ones, though the chief couplings are given whole.", "Cooled in UppASD, the model ends in another collinear order, 0.18 meV per spin below this order. That gain is 1.1% of the cooled state's energy. In that state the V–V pairs at 14.31 Å that are parallel in this order have a mean cosine of −1.00, and the V–V pairs at 15.18 Å that are parallel in this order have a mean cosine of −1.00.", "In a classical Monte Carlo (UppASD) the cooled state orders at 85 K, against 128 K in mean field. Since that state isn't the collinear order that was calculated, neither of its temperatures is given as a value. In one direction its order has next to no stiffness, since its layers or chains are hardly coupled or since couplings cancel, and a lone layer or chain of such spins never quite orders. So the Monte Carlo's figure is only an estimate: the temperature at which the order spreads across the finite sample that was simulated, or across one of its layers. Whether and where the real crystal orders would depend on its anisotropy and on quantum fluctuations, which are left out.", "The response is on a k-mesh of 675 points, with a smearing of 0.1 eV.", "A metal's distant couplings converge slowly. In our test on 142 metals of up to 16 atoms, by the force theorem, a k-mesh 1.5 times as fine, with the couplings faded out by 36 Å, changed the mean-field temperature by a median 1%. It changed those stiffnesses and magnon speeds that we would give as values by a median 3%, and one in ten by over 14%, and it reversed the order's stability against small turns in 9 of the metals.", "The remaining notes are on the crystal's structure and ground state.", "The magnetic order is undecided, since the lowest states are too close to rank with confidence."]}, "run_times": {"this_property": ["r²SCAN single point (12 atoms, 81 k-points, spin-polarised, light settings): 10 s on 4 vCPUs (Intel Xeon).", "r²SCAN single point with exchange couplings (12 atoms, 675 k-points, spin-polarised): 3.3 min on 16 vCPUs (Intel Xeon).", "UppASD, classical Heisenberg Monte Carlo temperature scan with the model's ground state (1 spin and 156 couplings per cell, supercells of some thousands of spins): 7.0 min on 2 vCPUs (AMD EPYC).", "Together these used 67 vCPU-minutes."]}}